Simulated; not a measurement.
{"film": "organosilicate glass (SiCOH) with one methyl group to each Si", "guest": "Co", "method": "Plane-wave PAW DFT in our DFT code, at Γ, in fixed periodic cells with one added atom of the guest. Many starts were proposed by a learned potential, and r²SCAN found every structure here, with a cutoff of 330 eV, coarse grids and a held total spin. Energies are single points at those structures, with a free spin and the program's search for lower electronic states, in r²SCAN, r²SCAN+rVV10 and PBEsol at 570 eV, and in HSE06 and DD-PBE0 at 510 eV. (The cutoffs are smooth, and the program's warnings quote their upper ends, 10% higher.) Another method may prefer another site, spin or path than r²SCAN's. DD-PBE0 is PBE0 with 1/ε∞ of exact exchange, here 0.47. A full shell with a wide gap was tested for a magnetic state only in r²SCAN. There is no spin–orbit coupling, and no thermal or zero-point term. A cell's highest filled and lowest empty Kohn–Sham levels are given where they lie at the guest, shifted for its images, which can put them outside the gap.", "cells": "The film is modelled by 5 periodic cells, with no surface, which were chosen from 12 for a low energy and a wide gap. Each was built from chosen groups, with no dangling bond, by Wooten, Winer and Weaire's bond switching on our own rough springs, at a chosen 1.3 g/cm³, so its chemistry is assumed, and a deposited film has more defects. The learned potential PET-MAD-S 1.6 then relaxed each, with or without a brief anneal, and kept whichever of 70 or more local disturbances lowered it, and r²SCAN+rVV10 relaxed it to zero stress. This record uses 3 of them.", "check_against_measurements": "We found no measured energy of solution or charge level to check these against. Ten ions' bonds in silica, two silicate glasses and As₂Se₃ were a mean of 3.7% from those in X-ray absorption, and mostly too long, which missed our mark of 3%. The measured ions have compensating charges nearby, which these lack, and six are in a glass of another composition.", "known_errors": "Cells scatter by a median 0.14 eV, and in 10 trials another seed's first search moved the stablest energy by a mean of 0.15 eV (each about 6% of a typical one), and at worst by 0.65 eV. In cells four times as large, 9 energies at charge +1 moved by a mean of 0.02 eV (about 1%), 16 at +2 by 0.10 eV (2%), and 10 at higher charges by 0.25 eV (5%), and at worst by 0.53 eV. About a tenth of charged sites have a potential that is centred away from the guest, and can be further off. VASP's r²SCAN, at the same structures, differed from 21 energies of solution by a mean of 0.04 eV (1.5%). A search twice as hard found a site over 0.1 eV lower for 16 of 81 charges, and ended that much higher for 3. Real films have rarer and deeper sites, and other defects, than a few small cells do, and their density may differ.", "film_alone": {"atoms_in_a_cell": {"Si": 22, "C": 22, "O": 33, "H": 66}, "density_g_per_cm3": 1.5, "r²SCAN_permittivity_at_Γ_as_a_median_of_three_cells": {"static": 3.07, "optical": 2.14}, "gap_at_Γ_eV": {"r²SCAN": 6.06, "r²SCAN+rVV10": 5.91, "PBEsol": 5.47, "HSE06": 6.88, "DD-PBE0": 9.55}}, "definitions": "An energy of solution is that of moving one atom from its own crystal (ferromagnetic hcp Co, relaxed in each semilocal method on a dense mesh), or from the vacuum, to the lowest site found in a cell. Any electrons go to or from the middle of that method's gap. A real contact sets another Fermi level, and each eV higher adds the charge × 1 eV, so a negative energy needn't mean that the metal dissolves. A charge is the whole cell's, and needn't be the guest's oxidation state. Its images are corrected by Kumagai and Oba's scheme. Charges from −1 to +2 were tried. A learned potential relaxed over 100 starts in a cell, in its voids and its bonds, and at each charge r²SCAN relaxed the lowest few and some others. The guest replaces no atom, so a slow reaction with the film could end lower. A charge has values only if r²SCAN leaves no loose electron, hole or spin in the film in at least half of the cells, though the film's own bonds may take up or give a pair of electrons. A level under 0 or over the gap lies in a band. Two of the film's atoms count as bonded up to 0.33 Å over their covalent radii's sum, unless both are Si, Ge, B or P and they share two or more N, O or C neighbours. A bond is listed as broken or made only if their distance also changes by over 0.5 Å, and a metal's contacts with metals, Si or Ge aren't listed.", "stablest_charge_at_mid-gap": {"r²SCAN": "+1", "r²SCAN+rVV10": "+1", "PBEsol": "+1", "HSE06": "+1", "DD-PBE0": "+1"}, "its_mean_energy_of_solution_eV": {"from_its_crystal": {"r²SCAN": 2.89, "r²SCAN+rVV10": 2.82, "PBEsol": 3.78}, "from_the_free_atom": {"r²SCAN": -1.74, "r²SCAN+rVV10": -2.07, "PBEsol": -2.04, "HSE06": -1.36, "DD-PBE0": -1.27}}, "references'_moments_μB": {"the_free_atom": 3.0, "an_atom_of_its_crystal": {"r²SCAN": 1.8, "r²SCAN+rVV10": 1.7, "PBEsol": 1.6}}, "mean_charge_levels_over_the_valence_edge_eV": {"r²SCAN": {"+2/+1": 1.11, "+1/0": 3.53, "0/−1": 4.51}, "r²SCAN+rVV10": {"+2/+1": 1.13, "+1/0": 3.54, "0/−1": 4.5}, "PBEsol": {"+2/+1": 0.73, "+1/0": 3.17, "0/−1": 4.33}, "HSE06": {"+2/+1": 1.97, "+1/0": 4.27, "0/−1": 5.2}, "DD-PBE0": {"+2/+1": 3.99, "+1/0": 5.92, "0/−1": 7.09}}, "methods_agree_on": {"the_stablest_charge": true, "the_sign_from_its_crystal": true, "the_sign_from_the_free_atom": true}, "by_charge": {"−1": {"mean_from_its_crystal_eV": {"r²SCAN": 4.86, "r²SCAN+rVV10": 4.95, "PBEsol": 5.82}, "mean_from_the_free_atom_eV": {"r²SCAN": 0.24, "r²SCAN+rVV10": 0.06, "PBEsol": 0.0, "HSE06": 1.23, "DD-PBE0": 2.2}, "r²SCAN_lowest_sites": {"cell 1": {"from_its_crystal_eV": 4.96, "charge_correction_in_that_eV": 0.53, "film's_bonds_changed": {"broken": {"C–H": 1}}, "neighbours_Å": "H 1.58, C 1.98", "guest's_Bader_charge_e": 0.36, "cell's_moment_μB": 2.0, "guest's_Hirshfeld_moment_μB": 2.01, "highest_filled_level": {"over_the_film's_valence_edge_eV": 5.19, "share_on_the_guest": 0.79}, "atoms_within_3.6_Å_of_the_guest_xyz": "H 1.05 -0.68 -0.97; C -1.35 0.84 1.18; H -2.23 0.95 0.54; H -0.98 1.83 1.46; H 0.60 -2.26 1.13; H -0.20 2.73 -0.81; H -1.76 1.53 -1.94; H 1.10 1.69 -2.31; H 2.78 -1.51 0.20; Si -1.80 -0.14 2.62"}, "cell 2": {"from_its_crystal_eV": 4.8, "charge_correction_in_that_eV": 0.55, "film's_bonds_changed": {"broken": {"C–H": 1}}, "neighbours_Å": "H 1.58, C 1.98", "guest's_Bader_charge_e": 0.37, "cell's_moment_μB": 2.0, "guest's_Hirshfeld_moment_μB": 2.0, "highest_filled_level": {"over_the_film's_valence_edge_eV": 5.01, "share_on_the_guest": 0.75}, "atoms_within_3.6_Å_of_the_guest_xyz": "H 0.35 -1.16 -1.02; C -0.39 1.39 1.36; H -1.21 0.98 1.95; H 0.25 -1.58 1.96; H -0.75 2.29 0.85; H 2.47 0.34 -0.69; H -1.42 0.54 -2.23; H 1.06 0.00 -2.77; Si 1.06 1.81 2.34; H -1.02 2.71 -1.93; C 3.33 1.00 -0.52; O 1.92 0.55 2.92; H -2.01 -2.50 1.55; C 0.53 -1.95 2.95; H -3.39 -1.12 -0.43"}, "cell 3": {"from_its_crystal_eV": 4.83, "charge_correction_in_that_eV": 0.54, "film's_bonds_changed": {"broken": {"C–H": 1}}, "neighbours_Å": "H 1.59, C 1.99", "guest's_Bader_charge_e": 0.35, "cell's_moment_μB": 2.0, "guest's_Hirshfeld_moment_μB": 2.01, "highest_filled_level": {"over_the_film's_valence_edge_eV": 5.11, "share_on_the_guest": 0.78}, "atoms_within_3.6_Å_of_the_guest_xyz": "H -0.20 -1.30 -0.89; C 0.43 1.56 1.15; H 1.30 1.21 1.73; H -0.38 1.75 1.87; H -0.96 0.68 -2.34; H 2.52 -0.84 0.61; H 2.45 -0.14 -1.69; H -1.03 -0.94 2.70; Si 0.78 3.11 0.30; H -2.69 1.88 0.58; O 1.46 2.95 -1.19"}}}, "0": {"mean_from_its_crystal_eV": {"r²SCAN": 3.39, "r²SCAN+rVV10": 3.4, "PBEsol": 4.22}, "mean_from_the_free_atom_eV": {"r²SCAN": -1.24, "r²SCAN+rVV10": -1.49, "PBEsol": -1.6, "HSE06": -0.53, "DD-PBE0": -0.12}, "r²SCAN_lowest_sites": {"cell 1": {"from_its_crystal_eV": 3.33, "film's_bonds_changed": {"broken": {"C–H": 1}}, "neighbours_Å": "H 1.57, C 2.00, O 2.15, O 2.25", "guest's_Bader_charge_e": 0.92, "cell's_moment_μB": 3.0, "guest's_Hirshfeld_moment_μB": 2.6, "highest_filled_level": {"over_the_film's_valence_edge_eV": 2.63, "share_on_the_guest": 0.3}, "lowest_empty_level": {"over_the_film's_valence_edge_eV": 4.78, "share_on_the_guest": 0.65}, "atoms_within_3.6_Å_of_the_guest_xyz": "H 1.44 -0.46 -0.43; C -1.64 -0.99 -0.60; O -0.30 2.13 -0.05; O -0.17 0.84 2.08; H -1.31 -1.72 -1.35; H -2.36 -0.32 -1.08; Si -0.61 2.33 1.56; H 2.29 -0.88 1.89; Si -2.38 -1.82 0.83; O -1.23 -2.36 1.87; H -0.95 1.33 -2.89; Si -0.02 3.01 -1.43; Si 0.66 0.18 3.37"}, "cell 2": {"from_its_crystal_eV": 3.38, "film's_bonds_changed": {"broken": {"C–H": 1}}, "neighbours_Å": "H 1.58, C 2.03, O 2.24, O 2.25", "guest's_Bader_charge_e": 0.94, "cell's_moment_μB": 3.0, "guest's_Hirshfeld_moment_μB": 2.61, "highest_filled_level": {"over_the_film's_valence_edge_eV": 2.55, "share_on_the_guest": 0.32}, "lowest_empty_level": {"over_the_film's_valence_edge_eV": 4.6, "share_on_the_guest": 0.71}, "atoms_within_3.6_Å_of_the_guest_xyz": "H 1.35 -0.28 0.78; C 0.06 1.27 -1.58; O -1.10 -1.95 0.02; O -1.62 -0.04 1.56; H 1.14 1.43 -1.70; H -0.29 0.76 -2.48; Si -2.14 -1.58 1.24; H -2.57 -0.09 -1.80; H 0.82 1.30 2.79; H 1.80 -0.51 -2.62; H -3.00 1.15 -0.63; Si -0.74 2.90 -1.40; H 2.51 -2.20 -0.06; O -1.53 2.98 0.02; Si -1.61 0.92 2.93"}, "cell 3": {"from_its_crystal_eV": 3.45, "film's_bonds_changed": {"broken": {"C–H": 1}}, "neighbours_Å": "H 1.47, C 1.93, O 2.06, O 2.20", "guest's_Bader_charge_e": 0.67, "cell's_moment_μB": 1.0, "guest's_Hirshfeld_moment_μB": 1.11, "highest_filled_level": {"over_the_film's_valence_edge_eV": 3.59, "share_on_the_guest": 0.85}, "lowest_empty_level": {"over_the_film's_valence_edge_eV": 5.7, "share_on_the_guest": 0.39}, "atoms_within_3.6_Å_of_the_guest_xyz": "H -0.21 1.45 -0.02; C 1.87 0.35 0.30; O -1.95 -0.67 -0.08; O 0.02 -2.20 0.02; H 2.39 0.08 -0.64; H 2.13 1.39 0.52; H -0.62 0.39 -2.51; Si -1.57 -2.25 -0.38; Si 2.29 -0.81 1.63; O 1.11 -0.90 2.77; Si -3.37 0.18 0.02; H -2.43 1.69 1.71; Si 1.36 -3.18 0.14; O 2.42 -2.34 1.02; C -1.20 -0.07 -3.33; H -2.55 2.46 0.14"}}}, "+1": {"mean_from_its_crystal_eV": {"r²SCAN": 2.89, "r²SCAN+rVV10": 2.82, "PBEsol": 3.78}, "mean_from_the_free_atom_eV": {"r²SCAN": -1.74, "r²SCAN+rVV10": -2.07, "PBEsol": -2.04, "HSE06": -1.36, "DD-PBE0": -1.27}, "r²SCAN_lowest_sites": {"cell 1": {"from_its_crystal_eV": 2.64, "charge_correction_in_that_eV": 0.52, "film's_bonds_changed": "none", "neighbours_Å": "O 2.09, O 2.14, O 2.28, O 2.33, O 2.43", "guest's_Bader_charge_e": 0.81, "cell's_moment_μB": 2.0, "guest's_Hirshfeld_moment_μB": 1.9, "highest_filled_level": {"over_the_film's_valence_edge_eV": 2.64, "share_on_the_guest": 0.92}, "atoms_within_3.6_Å_of_the_guest_xyz": "O -1.39 -0.11 1.55; O 1.87 0.13 -1.05; O -0.94 -1.26 -1.65; O 0.00 1.74 -1.55; O 0.95 0.63 2.15; Si 1.62 1.59 -1.79; Si -0.52 0.46 2.85; Si -2.52 -0.75 -1.59; Si 3.03 -0.56 -0.09; O 2.38 -1.92 0.51; O -2.48 0.87 -1.68; Si -2.73 -1.10 1.44; O 0.13 -3.15 1.02; O -3.12 -1.15 -0.13; Si -1.52 2.10 -2.11; Si -0.07 -2.38 -2.51; O 1.02 -3.01 -1.48; Si 1.46 -3.20 0.07; O 3.34 0.46 1.14"}, "cell 2": {"from_its_crystal_eV": 3.15, "charge_correction_in_that_eV": 0.53, "film's_bonds_changed": "none", "neighbours_Å": "H 1.74, H 2.09, O 2.10, O 2.12, O 2.28", "guest's_Bader_charge_e": 0.82, "cell's_moment_μB": 2.0, "guest's_Hirshfeld_moment_μB": 1.89, "highest_filled_level": {"over_the_film's_valence_edge_eV": 1.75, "share_on_the_guest": 0.88}, "lowest_empty_level": {"over_the_film's_valence_edge_eV": 4.44, "share_on_the_guest": 0.85}, "atoms_within_3.6_Å_of_the_guest_xyz": "H -1.10 0.68 1.17; H 1.27 1.47 0.77; O 1.65 -0.99 -0.85; O -0.99 0.52 -1.80; O 0.34 -1.97 1.09; C -2.12 0.59 0.66; H 2.18 0.03 1.37; H -2.48 -0.44 0.75; C 1.91 1.06 1.58; Si -2.28 1.24 -1.06; Si 1.35 -2.47 -0.13; H 1.34 1.10 2.51; H -2.69 1.18 1.37; Si 2.40 -0.32 -2.18; Si -0.39 0.24 -3.32; O 1.21 0.23 -3.15; H -0.68 -0.37 3.41; H 0.98 2.92 -1.80"}, "cell 3": {"from_its_crystal_eV": 2.87, "charge_correction_in_that_eV": 0.52, "film's_bonds_changed": "none", "neighbours_Å": "O 2.00, O 2.00, O 2.26, O 2.30", "guest's_Bader_charge_e": 0.79, "cell's_moment_μB": 2.0, "guest's_Hirshfeld_moment_μB": 1.91, "highest_filled_level": {"over_the_film's_valence_edge_eV": 2.15, "share_on_the_guest": 0.94}, "lowest_empty_level": {"over_the_film's_valence_edge_eV": 4.6, "share_on_the_guest": 0.84}, "atoms_within_3.6_Å_of_the_guest_xyz": "O 1.72 0.34 0.95; O -1.35 -0.22 -1.46; O 0.70 -1.62 -1.41; O -0.40 1.31 1.84; Si -0.80 -1.67 -2.06; Si 1.21 1.37 2.16; H -1.75 2.41 -0.06; Si 3.10 0.25 0.00; O -2.69 0.17 1.62; Si -2.71 0.73 -1.60; H 2.24 1.17 -2.10; Si -1.83 1.08 2.65; O 3.14 -1.27 -0.56; Si 2.17 -2.37 -1.27; C -2.26 2.42 -1.03; C 2.95 1.50 -1.34; H -1.69 -3.16 -0.35"}}}, "+2": {"mean_from_its_crystal_eV": {"r²SCAN": 4.81, "r²SCAN+rVV10": 4.64, "PBEsol": 5.78}, "mean_from_the_free_atom_eV": {"r²SCAN": 0.18, "r²SCAN+rVV10": -0.25, "PBEsol": -0.04, "HSE06": 0.11, "DD-PBE0": -0.49}, "r²SCAN_lowest_sites": {"cell 1": {"from_its_crystal_eV": 4.31, "charge_correction_in_that_eV": 2.11, "film's_bonds_changed": "none", "neighbours_Å": "O 2.03, O 2.09, O 2.12, O 2.17, O 2.26, O 2.46", "guest's_Bader_charge_e": 1.42, "cell's_moment_μB": 3.0, "guest's_Hirshfeld_moment_μB": 2.69, "lowest_empty_level": {"over_the_film's_valence_edge_eV": 0.25, "share_on_the_guest": 0.89}, "atoms_within_3.6_Å_of_the_guest_xyz": "O -1.51 0.39 1.29; O 1.48 0.96 -1.12; O -1.03 -0.74 -1.70; O 1.85 -1.13 0.16; O 0.79 1.04 1.85; O -0.24 -2.38 0.59; Si 2.76 0.15 -0.39; Si 1.17 -2.60 -0.23; Si -0.68 1.05 2.60; Si -2.59 -0.08 -1.77; Si -2.96 -0.48 1.21; O 0.86 -2.54 -1.81; O -2.34 1.51 -1.73; Si -0.27 -1.83 -2.76; O -3.31 -0.50 -0.37; Si 1.47 2.38 -2.03; O 3.21 1.00 0.91; O -0.08 2.75 -2.17; Si 2.38 1.32 2.29"}, "cell 2": {"from_its_crystal_eV": 5.34, "charge_correction_in_that_eV": 2.09, "film's_bonds_changed": "none", "neighbours_Å": "O 2.04, O 2.06, O 2.07, O 2.12", "guest's_Bader_charge_e": 1.41, "cell's_moment_μB": 3.0, "guest's_Hirshfeld_moment_μB": 2.69, "lowest_empty_level": {"over_the_film's_valence_edge_eV": -0.27, "share_on_the_guest": 0.88}, "atoms_within_3.6_Å_of_the_guest_xyz": "O -0.28 1.65 -1.18; O -1.28 -0.97 -1.30; O 0.96 -1.09 1.47; O 2.08 0.08 -0.40; H -1.45 0.72 1.48; H -0.05 1.88 1.60; C -1.11 1.76 1.34; Si 2.34 -1.30 0.52; Si -1.46 2.47 -0.33; Si -2.52 -1.86 -0.54; O -2.98 -0.89 0.68; Si 0.45 1.64 -2.70; O 0.17 0.12 -3.21; Si -1.05 -0.93 -3.00; H 1.06 -3.10 -0.56; Si 0.54 -1.62 3.06; H -1.65 2.28 2.13; C 2.11 -2.79 -0.52; Si 3.08 0.99 -1.45"}, "cell 3": {"from_its_crystal_eV": 4.77, "charge_correction_in_that_eV": 2.13, "film's_bonds_changed": "none", "neighbours_Å": "O 1.96, O 1.99, O 2.00, O 2.01", "guest's_Bader_charge_e": 1.39, "cell's_moment_μB": 3.0, "guest's_Hirshfeld_moment_μB": 2.67, "lowest_empty_level": {"over_the_film's_valence_edge_eV": -0.21, "share_on_the_guest": 0.91}, "atoms_within_3.6_Å_of_the_guest_xyz": "O -0.40 0.94 1.67; O -1.45 -0.12 -1.37; O 0.37 -1.70 -0.98; O 1.78 0.67 0.66; Si -1.03 -1.65 -1.92; Si 1.17 1.45 2.03; H -1.60 2.51 -0.08; O -2.85 0.19 1.50; O 2.80 -1.61 -0.08; Si 3.25 -0.08 0.23; Si 1.91 -2.41 -1.18; Si -1.88 0.97 2.53; Si -2.76 0.95 -1.62; C -2.17 2.58 -1.00"}}}}, "doubts": ["The cells are too small for a higher charge, which may be stabler.", "Some of these results are doubtful; see the notes after them."], "notes_on_the_results": {"doubts": ["At charge 0, the cells' sites rank quite differently in PBEsol and DD-PBE0 than in r²SCAN, so the mean there is probably too high, and its levels unsure."]}, "run_times": ["the guest's starting places, by geometry alone, 3 runs: 17 to 26 s each on 4 vCPUs (AMD EPYC, Intel Xeon).", "relaxations with a learned potential, and not DFT, 24 runs (144 atoms): 7 to 40 s each on one shared H100.", "relaxations at each charge, in r²SCAN at the searches' cutoff, in our DFT code, 3 runs (144 atoms): 2,994 to 7,821 s each on 16 vCPUs (AMD EPYC, AMD EPYC 9755, Intel Xeon Platinum 8488C).", "single points in r²SCAN, then r²SCAN+rVV10, then PBEsol, with the search for lower states, in our DFT code, 15 runs (143 to 144 atoms): 48 to 765 s each on 8 vCPUs (AMD EPYC, Intel Xeon).", "single points in HSE06, then DD-PBE0, with the search for lower states, in our DFT code, 3 runs (143 atoms): 13 to 17 s each on one H200.", "relaxations at each charge, in r²SCAN at the searches' cutoff, in our DFT code (144 atoms): 4,786 s on 4 vCPUs (Intel Xeon).", "single points in HSE06, then DD-PBE0, with the search for lower states, in our DFT code, 12 runs (144 atoms): 37 to 71 s each on one H100.", "relaxations of the film with the guest taken out, in r²SCAN at the searches' cutoff, in our DFT code, 3 runs (143 atoms): 350 to 2,340 s each on 4 vCPUs (Intel Xeon).", "single points in r²SCAN, with the search for lower states, in our DFT code (143 atoms): 49 s on 8 vCPUs (AMD EPYC 9755).", "the free atom in r²SCAN, in our DFT code (1 atoms): 367 s on 8 vCPUs (AMD EPYC).", "the free atom in r²SCAN+rVV10, in our DFT code (1 atoms): 169 s on 8 vCPUs (AMD EPYC).", "the free atom in PBEsol, in our DFT code (1 atoms): 37 s on 8 vCPUs (AMD EPYC).", "the free atom in HSE06, in our DFT code (1 atoms): 197 s on 8 vCPUs (AMD EPYC).", "the free atom in DD-PBE0, in our DFT code (1 atoms): 242 s on 8 vCPUs (AMD EPYC).", "the guest's own crystal, relaxed in r²SCAN, in our DFT code (2 atoms): 24 s on 8 vCPUs (AMD EPYC).", "the guest's own crystal, relaxed in r²SCAN+rVV10, in our DFT code (2 atoms): 17 s on 8 vCPUs (AMD EPYC).", "the guest's own crystal, relaxed in PBEsol, in our DFT code (2 atoms): 10 s on 8 vCPUs (AMD EPYC)."]}